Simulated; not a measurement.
{"formula": "Rb4Au3Cd", "space_group": "Pmm2", "property": "orbital make-up of the electronic states", "method": {"name": "r²SCAN, with Löwdin's projections of the states", "program": "our DFT code", "known_error": "In our tests on 61 crystals, our DFT code and VASP agreed within 0.05 eV on a centre and 1 point on a share nine times in ten, but another choice of orbitals often changes a share by 10 to 60% of itself, and typically moves a centre by 0.1 eV, or by 0.3 for an early metal's d and 0.7 for a metal's p."}, "notes": ["Our DFT code projects the states on free atoms' orbitals, made orthogonal by Löwdin's method, and our own script averages over energy, so counts and shares are approximate.", "A shell's centre is the mean energy of the middle 80% of its filled states, over all its element's atoms, and its marks are the means around their 10% and 90% points. Its count includes its share of the bonds, so a formally empty shell has one too.", "In our tests against measurement (in arXiv:1505.05245 and arXiv:2007.11150), r²SCAN put the d states of Zn and Cd 1.6 to 3.2 eV too high.", "Energies are from the Fermi level, and states are counted down to −12 eV, or −17 for Rb 4p and Cd 4d. A shell may have gaps between its marks, so its centre is a mean and needn't be a level. Weight in a distant band can pull a mark far out, and the centre too.", "Densities of states are of both spins, and are converged to about 5%, except beside narrow peaks and in dips. Those at the Fermi level are averaged over about 0.1 eV, so beside a steep edge they take in its tail.", "The empty d shell of Rb isn't projected on, though those of Ca, Sr and Ba are. So the other atoms' figures take in part of that weight, and can read up to about a fifth higher than they would beside one of those three.", "These states are calculated without spin–orbit coupling, which would split Au 5d and Rb 4p."], "caution": "Some of these results are doubtful; see the notes after them.", "structure": {"cell": {"a": 4.872, "b": 4.937, "c": 12.728}, "sites": [["Rb", "1a", 0, 0, 0], ["Rb", "1b", 0, 0.5, 0.4832], ["Rb", "1c", 0.5, 0, 0.6875], ["Rb", "1d", 0.5, 0.5, 0.22], ["Au", "1a", 0, 0, 0.2856], ["Au", "1b", 0, 0.5, 0.7894], ["Au", "1c", 0.5, 0, 0.4114], ["Cd", "1d", 0.5, 0.5, 0.8968]], "relaxed_in": "r²SCAN", "starting_structure": "a calculated one from the Alexandria database"}, "values": {"filled_shells": {"Rb 4p": {"electrons_per_atom": 6.0, "centre_eV": -12.75, "lower_mark_eV": -12.9, "upper_mark_eV": -12.6}, "Au 5d": {"electrons_per_atom": 9.9, "centre_eV": -3.89, "lower_mark_eV": -4.5, "upper_mark_eV": -3.1}, "Cd 4d": {"electrons_per_atom": 10.0, "centre_eV": -9.36, "lower_mark_eV": -9.5, "upper_mark_eV": -9.3}}, "states_at_the_fermi_level_per_eV_per_atom": 0.3, "mean_states_per_eV_per_atom_in_ranges_from_the_fermi_level": {"−1.5 to 0 eV": 0.23, "−0.3 to 0 eV": 0.25, "0 to 0.3 eV": 0.33, "0 to 1.5 eV": 0.47}, "shares_at_the_fermi_level_percent": {"Au 5d": 2, "the rest": 98}, "states_at_the_fermi_level_per_eV_per_atom_of_its_element": {"Au 5d": 0.013, "Cd 4d": 0.002}}, "ground_state": {"method": "r²SCAN", "program": "our DFT code", "energy_above_hull_meV_per_atom": 7, "magnetic_order": "none"}, "notes_on_the_results": {"notes": ["Within 1.5 eV of the Fermi level the density of states, per eV and atom and averaged over about 0.1 eV, is highest (0.79) at +1.40 eV. Within 1.5 eV of the Fermi level it is lowest (0.016) at −0.80 eV.", "The rest of the states lies in shells that aren't named, such as most elements' outer s, or in no orbital, as between the atoms. At the Fermi level it is so large that the named shells are a poor description. Most metals' empty p shells aren't projected on, so their neighbours' counts and shares take in part of that weight."]}, "run_times": {"this_property": ["Our DFT code, r²SCAN single point with density of states (8 atoms, 147 k-points, 1,092-point k-mesh for the density of states): 82 s on 16 vCPUs (Intel Xeon)."]}}